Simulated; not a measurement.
{"formula": "Zr5Sb3", "space_group": "Pnma", "property": "surface energy and work function", "of": {"face": "(0 0 1)", "terminations": ["half a plane of Sb, with Zr at 0.30 Å beneath it as cut", "half a plane of Sb, with Sb at 0.17 Å beneath it as cut"]}, "method": {"name": "r²SCAN on a slab", "program": "dft", "known_error": "In our r²SCAN tests, work functions were 0.2 eV too low on average and up to 0.7 (37 faces of 16 crystals), and five elements' mean surface energies within 21% of measurement; compounds' are untested."}, "notes": ["The surface stress is rough: in our test on one face of a metal, it went from 0.8 to 1.9 N/m with the mesh and the thickness.", "The cut leaves half of one plane on each side, and a face that ends in a whole plane can have very different values.", "The cut breaks 22.9 Zr–Sb (2.83 to 3.15 Å) and 12.5 Zr–Zr (3.08 to 3.77 Å) bonds per nm², for the two new faces together.", "The slab's two sides differ, so its energy and stress are their means, and any pair of numbers is in the order of the terminations.", "The slab is bare and stoichiometric. A learned potential (PET-OMat) chose its cut and starting positions, from which r²SCAN relaxed it, with its middle held. A reconstruction may have been missed, and no other thickness was tried.", "The values leave out spin–orbit coupling."], "structure": {"cell": {"a": 10.848, "b": 8.837, "c": 7.609}, "sites": [["Zr", "4c", 0.0037, 0.25, 0.0276], ["Zr", "4c", 0.2342, 0.25, 0.3187], ["Zr", "4c", 0.2892, 0.25, 0.8297], ["Zr", "8d", 0.0539, 0.0558, 0.6996], ["Sb", "4c", 0.4761, 0.25, 0.0893], ["Sb", "8d", 0.1779, 0.5084, 0.0664]], "relaxed_in": "r²SCAN", "starting_structure": "a calculated one from the Materials Project", "slab": {"atoms": 64, "thickness_A": 15.2, "surface_cell": {"a": 8.84, "b": 10.85, "gamma": 90.0}}}, "values": {"mean_surface_energy_J_per_m2": 1.5, "work_function_eV": [3.81, 4.07], "mean_tensile_surface_stress_averaged_over_directions_N_per_m": 1.2, "outer_atoms_move_out_from_slab_middle_A": [{"Sb": -0.14}, {"Sb": -0.23}]}, "ground_state": {"method": "r²SCAN", "program": "dft", "energy_above_hull_meV_per_atom": 12, "magnetic_order": "none"}, "notes_on_the_results": {"notes": ["Another cut of this face gives 1.46 J/m², as the mean of its two sides."]}, "run_times": {"this_property": ["The learned potential PET-OMat, first guess at the structure, which DFT may not use (32 atoms): 6 s on 4 vCPUs (AMD EPYC).", "The learned potential PET-OMat, screening and relaxations of candidate slabs, 4 runs: from 64 s (at most 112 atoms, 1 face) to 4.2 min (at most 112 atoms, 12 faces) on 16 vCPUs (AMD EPYC), summing to 8.9 min.", "r²SCAN relaxation in a fixed cell, 5 runs (cell with vacuum): from 55 s (32 atoms, 25 k-points, 7 steps) to 4.5 min (64 atoms, 20 k-points, 6 steps) on 16 vCPUs (AMD EPYC), summing to 12 min.", "r²SCAN single point, 8 runs: from 51 s (32 atoms, 315 k-points) to 2.7 min (64 atoms, 35 k-points, cell with vacuum) on 16 vCPUs (AMD EPYC), summing to 11 min.", "Together these used 8.5 vCPU-hours.", "These runs were for 5 cuts of its faces together."]}}